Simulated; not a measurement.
{"material": "amorphous Al₀.₆Y₀.₄O₁.₅ on 3C-SiC", "family": "amorphous insulators on silicon, germanium and other cubic channels", "design": {"channel": "3C-SiC", "host": "Al", "guest": "Y", "share": 0.4, "nitrogen": 0}, "what": "one periodic stack of amorphous Al₀.₆Y₀.₄O₁.₅ and 3C-SiC(001), with two interfaces", "formula": "Al22Y14C60O74Si70", "method": "A stack is periodic, with two abrupt interfaces on 3C-SiC(001), and has no native oxide, interlayer, hydrogen or fixed charge. Both of the channel's faces end in Si. The insulator has just enough extra anions to take the electrons of the faces' cut bonds. The insulator was melted and quenched between the faces by the learned potential PET-MAD, with every mass set to 25 u, under restraints that keep the channel whole, its back bonds free of anions, the anions apart and the film unpolarised. Then r²SCAN relaxed it for up to about eight steps at one k-point, with the channel's inner planes held, and lined up the two sides by the potentials at their atoms. The insulator's edges are medians over 6 cells of the glass alone, which PET-MAD quenched and r²SCAN relaxed. They are from PBE0 with 1/ε∞ of exact exchange, in one snapshot of PET-MAD's zero-point and 300 K vibrations. The channel's edges are HSE06's at r²SCAN's lattice, with the valence edge raised as spin–orbit coupling raises r²SCAN's. The code is our DFT code, but for the channel's lattice and spin–orbit shift and the glass's ε∞, which are VASP's.", "check_against_measurements": {"summary": "This method failed its check, against internal photoemission from one group on 12 channels and photoemission from seven groups on silicon. Between channels, a change in the insulator's conduction edge over the channel's valence edge was 0.68 eV off (root mean square), where 0.5 was allowed and predicting no change gives 0.70. A change of insulator was 0.69 eV off for electrons, against 0.64, and 0.87 for holes, against 0.92. Without silica, both were about twice as far off as predicting no change. Against internal photoemission, the conduction edges of insulators other than silica lay 0.5 eV too low on silicon, on average, and 0.5 eV too high on germanium. Barriers for holes were 0.7 eV too high on average, and Al₂O₃'s and HfO₂'s on silicon 0.9 to 2.3 eV too high. Nine of the alloy channels weren't compared, SiGe among them. The channel's gap, which the barrier for electrons subtracts, is unchecked, as are the density, the permittivity and the bonds.", "properties": {}}, "caveats": ["The potential feels no long-range field, and it sets where the ions near the interface end up, and so the interface's dipole. Melting eight pairs again in r²SCAN moved their mean barriers by up to 0.7 eV, and the standard errors leave that out.", "A stack has a gap if r²SCAN gives it over 0.3 eV at its one k-point. The others are averaged in, and the mean is unsound if they are the majority.", "By our own rule, a cell is partly crystallised if its cations' strongest Bragg peak is over half a perfect crystal's. Glassy ones have 0.15 to 0.4 of it, and some lie between.", "The hybrid's gaps of these glasses can miss those of real films by about 2 eV either way. Silica's is 9.9 eV against a measured 8.9 (Afanas'ev and Stesmans, 2000)."], "this_stack": {"electron_barrier_ev": 2.46, "hole_barrier_ev": 1.954, "r2scan_gap_at_one_k_point_ev": 2.378}, "mean_of_all_stacks": {"electron_barrier_ev": 2.871, "hole_barrier_ev": 1.544, "percent_with_a_gap": 100.0}, "partly_crystallised": false, "strongest_bragg_peak_of_the_cations": 0.305, "mean_atom_of_the_channel_faces": {"bonds_to_insulator_anions": 2.1, "bonds_to_insulator_cations": 0.0, "bonds_along_the_face": 0.0, "share_with_under_four_bonds": 0.0}, "largest_force_left_ev_angstrom": 0.037, "quench_ps": 13.8, "structure_from_learned_potential": {"lattice_angstrom": [[8.708, 4.354, 0.0], [-4.354, 8.708, 0.0], [0.0, 0.0, 29.854]], "sites_fractional": [["Si", 0.9853, 0.9944, 0.4338], ["Si", 0.2624, 0.1042, 0.4397], ["Si", 0.1855, 0.3984, 0.4326], ["Si", 0.4703, 0.4854, 0.4444], ["Si", 0.4011, 0.8192, 0.4481], ["Si", 0.7016, 0.9018, 0.4333], ["Si", 0.6285, 0.2011, 0.4408], ["Si", 0.9077, 0.3049, 0.434], ["Si", 0.8271, 0.616, 0.4409], ["Si", 0.1063, 0.7004, 0.4299], ["C", 0.24, 0.2484, 0.3991], ["C", 0.3476, 0.9577, 0.4061], ["C", 0.4482, 0.6518, 0.4082], ["C", 0.5455, 0.3458, 0.4058], ["C", 0.6548, 0.0535, 0.4], ["C", 0.7558, 0.7491, 0.4012], ["C", 0.8499, 0.4586, 0.4025], ["C", 0.9466, 0.1494, 0.3994], ["C", 0.0478, 0.8509, 0.398], ["C", 0.1485, 0.5493, 0.397], ["Si", 0.0964, 0.1983, 0.3626], ["Si", 0.2028, 0.9025, 0.3647], ["Si", 0.3047, 0.6013, 0.3652], ["Si", 0.3987, 0.2967, 0.3657], ["Si", 0.4983, 0.003, 0.3661], ["Si", 0.5981, 0.6975, 0.3674], ["Si", 0.696, 0.4028, 0.3666], ["Si", 0.7991, 0.1007, 0.3628], ["Si", 0.8993, 0.7991, 0.3626], ["Si", 0.9972, 0.5012, 0.3629], ["C", 0.15, 0.05, 0.3281], ["C", 0.45, 0.15, 0.3281], ["C", 0.35, 0.45, 0.3281], ["C", 0.65, 0.55, 0.3281], ["C", 0.55, 0.85, 0.3281], ["C", 0.85, 0.95, 0.3281], ["C", 0.75, 0.25, 0.3281], ["C", 0.05, 0.35, 0.3281], ["C", 0.95, 0.65, 0.3281], ["C", 0.25, 0.75, 0.3281], ["Si", 0.0, 0.0, 0.2917], ["Si", 0.3, 0.1, 0.2917], ["Si", 0.2, 0.4, 0.2917], ["Si", 0.5, 0.5, 0.2917], ["Si", 0.4, 0.8, 0.2917], ["Si", 0.7, 0.9, 0.2917], ["Si", 0.6, 0.2, 0.2917], ["Si", 0.9, 0.3, 0.2917], ["Si", 0.8, 0.6, 0.2917], ["Si", 0.1, 0.7, 0.2917], ["C", 0.25, 0.25, 0.2552], ["C", 0.35, 0.95, 0.2552], ["C", 0.45, 0.65, 0.2552], ["C", 0.55, 0.35, 0.2552], ["C", 0.65, 0.05, 0.2552], ["C", 0.75, 0.75, 0.2552], ["C", 0.85, 0.45, 0.2552], ["C", 0.95, 0.15, 0.2552], ["C", 0.05, 0.85, 0.2552], ["C", 0.15, 0.55, 0.2552], ["Si", 0.1, 0.2, 0.2188], ["Si", 0.2, 0.9, 0.2188], ["Si", 0.3, 0.6, 0.2188], ["Si", 0.4, 0.3, 0.2188], ["Si", 0.5, 1.0, 0.2188], ["Si", 0.6, 0.7, 0.2188], ["Si", 0.7, 0.4, 0.2188], ["Si", 0.8, 0.1, 0.2188], ["Si", 0.9, 0.8, 0.2188], ["Si", 1.0, 0.5, 0.2188], ["C", 0.15, 0.05, 0.1823], ["C", 0.45, 0.15, 0.1823], ["C", 0.35, 0.45, 0.1823], ["C", 0.65, 0.55, 0.1823], ["C", 0.55, 0.85, 0.1823], ["C", 0.85, 0.95, 0.1823], ["C", 0.75, 0.25, 0.1823], ["C", 0.05, 0.35, 0.1823], ["C", 0.95, 0.65, 0.1823], ["C", 0.25, 0.75, 0.1823], ["Si", 0.0, 0.0, 0.1458], ["Si", 0.3, 0.1, 0.1458], ["Si", 0.2, 0.4, 0.1458], ["Si", 0.5, 0.5, 0.1458], ["Si", 0.4, 0.8, 0.1458], ["Si", 0.7, 0.9, 0.1458], ["Si", 0.6, 0.2, 0.1458], ["Si", 0.9, 0.3, 0.1458], ["Si", 0.8, 0.6, 0.1458], ["Si", 0.1, 0.7, 0.1458], ["C", 0.25, 0.25, 0.1094], ["C", 0.35, 0.95, 0.1094], ["C", 0.45, 0.65, 0.1094], ["C", 0.55, 0.35, 0.1094], ["C", 0.65, 0.05, 0.1094], ["C", 0.75, 0.75, 0.1094], ["C", 0.85, 0.45, 0.1094], ["C", 0.95, 0.15, 0.1094], ["C", 0.05, 0.85, 0.1094], ["C", 0.15, 0.55, 0.1094], ["Si", 0.0995, 0.1987, 0.0728], ["Si", 0.2022, 0.9021, 0.0716], ["Si", 0.299, 0.6031, 0.0749], ["Si", 0.3998, 0.3039, 0.0751], ["Si", 0.5003, 0.0023, 0.0701], ["Si", 0.599, 0.704, 0.0724], ["Si", 0.6999, 0.3994, 0.0755], ["Si", 0.7989, 0.0974, 0.0705], ["Si", 0.8999, 0.8024, 0.0714], ["Si", 0.0002, 0.499, 0.0755], ["C", 0.1557, 0.0542, 0.0322], ["C", 0.4545, 0.1634, 0.0376], ["C", 0.3468, 0.4547, 0.0398], ["C", 0.651, 0.5482, 0.0399], ["C", 0.5468, 0.851, 0.0291], ["C", 0.8505, 0.9506, 0.0285], ["C", 0.7483, 0.2548, 0.0381], ["C", 0.0475, 0.3526, 0.0383], ["C", 0.9524, 0.6441, 0.0389], ["C", 0.2502, 0.747, 0.0368], ["Si", 0.0181, 0.9943, 0.991], ["Si", 0.3042, 0.1412, 0.0009], ["Si", 0.195, 0.4139, 0.005], ["Si", 0.4998, 0.5006, 0.0058], ["Si", 0.3925, 0.7743, 0.9948], ["Si", 0.7042, 0.8743, 0.9901], ["Si", 0.5985, 0.2254, 0.9998], ["Si", 0.8954, 0.3061, 0.0039], ["Si", 0.8045, 0.5835, 0.0062], ["Si", 0.0995, 0.6944, 0.0029], ["O", 0.1331, 0.1663, 0.564], ["Y", 0.8716, 0.314, 0.8224], ["O", 0.5696, 0.8499, 0.462], ["Y", 0.8076, 0.8366, 0.5443], ["O", 0.1775, 0.0871, 0.6911], ["Al", 0.674, 0.5158, 0.5281], ["O", 0.2787, 0.5472, 0.7544], ["O", 0.0627, 0.3904, 0.7117], ["O", 0.0139, 0.3121, 0.8873], ["O", 0.4576, 0.6302, 0.9758], ["O", 0.0466, 0.8696, 0.5437], ["O", 0.8613, 0.6362, 0.6384], ["Y", 0.3238, 0.4256, 0.6868], ["O", 0.4458, 0.4647, 0.8246], ["O", 0.5728, 0.1271, 0.4839], ["O", 0.2328, 0.6791, 0.8357], ["Y", 0.3124, 0.9321, 0.8142], ["Y", 0.6038, 0.0806, 0.8916], ["O", 0.9154, 0.1261, 0.7858], ["O", 0.9781, 0.2126, 0.6329], ["O", 0.1469, 0.5504, 0.9735], ["O", 0.9923, 0.7034, 0.7756], ["O", 0.0415, 0.8269, 0.9758], ["O", 0.8508, 0.4477, 0.9763], ["O", 0.5737, 0.7967, 0.6552], ["Y", 0.458, 0.7515, 0.7125], ["O", 0.492, 0.9936, 0.7233], ["O", 0.3701, 0.006, 0.8782], ["Al", 0.0597, 0.7392, 0.8305], ["O", 0.9862, 0.6542, 0.8766], ["O", 0.6658, 0.2802, 0.7406], ["O", 0.548, 0.1505, 0.6416], ["O", 0.7539, 0.402, 0.5664], ["O", 0.6021, 0.93, 0.5539], ["Al", 0.2027, 0.8158, 0.5213], ["O", 0.3133, 0.4501, 0.4622], ["O", 0.3771, 0.0685, 0.96], ["O", 0.678, 0.9036, 0.936], ["Y", 0.4906, 0.2451, 0.7898], ["O", 0.2524, 0.8583, 0.7424], ["Al", 0.2742, 0.2449, 0.5357], ["Y", 0.7553, 0.1927, 0.6134], ["O", 0.5629, 0.0304, 0.8144], ["O", 0.6558, 0.6432, 0.5728], ["O", 0.8563, 0.0913, 0.876], ["O", 0.2397, 0.2822, 0.9748], ["Y", 0.9786, 0.155, 0.7097], ["O", 0.0936, 0.6424, 0.7015], ["Al", 0.089, 0.8034, 0.7264], ["Y", 0.4609, 0.7821, 0.5945], ["Al", 0.3195, 0.0779, 0.7253], ["O", 0.9765, 0.9113, 0.7003], ["O", 0.3107, 0.8163, 0.9498], ["Y", 0.7765, 0.7285, 0.8967], ["O", 0.2974, 0.1256, 0.783], ["O", 0.4209, 0.1622, 0.5596], ["O", 0.5433, 0.4755, 0.4923], ["Al", 0.2349, 0.5523, 0.5925], ["O", 0.6551, 0.1465, 0.9577], ["O", 0.3174, 0.1813, 0.4831], ["O", 0.1203, 0.0354, 0.4624], ["O", 0.4758, 0.7594, 0.7949], ["Al", 0.5883, 0.1422, 0.7], ["O", 0.3561, 0.5921, 0.6354], ["O", 0.7733, 0.2641, 0.4628], ["O", 0.7767, 0.8605, 0.8308], ["O", 0.0691, 0.9171, 0.8325], ["Al", 0.6277, 0.8741, 0.7933], ["O", 0.8491, 0.958, 0.6039], ["Al", 0.3869, 0.1308, 0.6172], ["O", 0.6493, 0.2964, 0.8496], ["O", 0.5406, 0.368, 0.9766], ["Al", 0.7429, 0.5267, 0.6116], ["Al", 0.1202, 0.3052, 0.6055], ["O", 0.4208, 0.2394, 0.7165], ["Al", 0.4864, 0.0324, 0.523], ["O", 0.3626, 0.9017, 0.5028], ["Al", 0.9791, 0.1578, 0.9134], ["Al", 0.367, 0.6093, 0.8013], ["Y", 0.0855, 0.9983, 0.6088], ["Al", 0.8093, 0.6463, 0.7672], ["O", 0.7662, 0.7144, 0.9748], ["O", 0.9796, 0.6582, 0.4613], ["O", 0.7618, 0.0892, 0.6846], ["Y", 0.1338, 0.4915, 0.8766], ["O", 0.0974, 0.0313, 0.9349], ["O", 0.7596, 0.6255, 0.4906], ["O", 0.0896, 0.4814, 0.6246], ["O", 0.7494, 0.5337, 0.8099], ["O", 0.8443, 0.944, 0.4642], ["O", 0.9386, 0.1734, 0.972], ["Al", 0.6141, 0.4779, 0.8477], ["Al", 0.0968, 0.5196, 0.7536], ["O", 0.0482, 0.3504, 0.4615], ["O", 0.7056, 0.7864, 0.7469], ["Al", 0.9061, 0.9972, 0.827], ["O", 0.2654, 0.6972, 0.5595], ["O", 0.2806, 0.2706, 0.6337], ["Y", 0.7815, 0.8595, 0.669], ["O", 0.2294, 0.4048, 0.5584], ["O", 0.0563, 0.4505, 0.8082], ["O", 0.3174, 0.9604, 0.6131], ["O", 0.7132, 0.3979, 0.6526], ["Al", 0.2744, 0.9723, 0.9252], ["O", 0.6295, 0.5845, 0.8924], ["Al", 0.9806, 0.5325, 0.6722], ["O", 0.2312, 0.745, 0.4641], ["O", 0.527, 0.5324, 0.7149], ["O", 0.8332, 0.5325, 0.7218], ["Al", 0.6782, 0.4372, 0.7094]]}, "structure_after_r2scan": {"lattice_angstrom": [[8.708, 4.354, 0.0], [-4.354, 8.708, 0.0], [0.0, 0.0, 29.854]], "sites_fractional": [["Si", 0.9884, 0.994, 0.4336], ["Si", 0.2655, 0.102, 0.4392], ["Si", 0.1864, 0.3973, 0.4329], ["Si", 0.4725, 0.4813, 0.4451], ["Si", 0.403, 0.814, 0.4473], ["Si", 0.7058, 0.901, 0.4333], ["Si", 0.6291, 0.1967, 0.4415], ["Si", 0.908, 0.3036, 0.4337], ["Si", 0.827, 0.6106, 0.4401], ["Si", 0.1051, 0.6994, 0.4298], ["C", 0.241, 0.2475, 0.3991], ["C", 0.3486, 0.9552, 0.4059], ["C", 0.4502, 0.6491, 0.4085], ["C", 0.5465, 0.343, 0.4062], ["C", 0.6563, 0.052, 0.3999], ["C", 0.7566, 0.747, 0.4014], ["C", 0.851, 0.4563, 0.4017], ["C", 0.9473, 0.1486, 0.3992], ["C", 0.0491, 0.8503, 0.3978], ["C", 0.1482, 0.5485, 0.3971], ["Si", 0.0972, 0.1982, 0.3629], ["Si", 0.2034, 0.9022, 0.3648], ["Si", 0.3049, 0.6002, 0.3657], ["Si", 0.399, 0.2964, 0.3661], ["Si", 0.4993, 0.0022, 0.3664], ["Si", 0.5986, 0.697, 0.3676], ["Si", 0.6962, 0.4012, 0.3668], ["Si", 0.7996, 0.1007, 0.3629], ["Si", 0.9, 0.7986, 0.3629], ["Si", 0.9979, 0.5011, 0.3629], ["C", 0.15, 0.05, 0.3281], ["C", 0.45, 0.15, 0.3281], ["C", 0.35, 0.45, 0.3281], ["C", 0.65, 0.55, 0.3281], ["C", 0.55, 0.85, 0.3281], ["C", 0.85, 0.95, 0.3281], ["C", 0.75, 0.25, 0.3281], ["C", 0.05, 0.35, 0.3281], ["C", 0.95, 0.65, 0.3281], ["C", 0.25, 0.75, 0.3281], ["Si", 0.0, 0.0, 0.2917], ["Si", 0.3, 0.1, 0.2917], ["Si", 0.2, 0.4, 0.2917], ["Si", 0.5, 0.5, 0.2917], ["Si", 0.4, 0.8, 0.2917], ["Si", 0.7, 0.9, 0.2917], ["Si", 0.6, 0.2, 0.2917], ["Si", 0.9, 0.3, 0.2917], ["Si", 0.8, 0.6, 0.2917], ["Si", 0.1, 0.7, 0.2917], ["C", 0.25, 0.25, 0.2552], ["C", 0.35, 0.95, 0.2552], ["C", 0.45, 0.65, 0.2552], ["C", 0.55, 0.35, 0.2552], ["C", 0.65, 0.05, 0.2552], ["C", 0.75, 0.75, 0.2552], ["C", 0.85, 0.45, 0.2552], ["C", 0.95, 0.15, 0.2552], ["C", 0.05, 0.85, 0.2552], ["C", 0.15, 0.55, 0.2552], ["Si", 0.1, 0.2, 0.2188], ["Si", 0.2, 0.9, 0.2188], ["Si", 0.3, 0.6, 0.2188], ["Si", 0.4, 0.3, 0.2188], ["Si", 0.5, 1.0, 0.2188], ["Si", 0.6, 0.7, 0.2188], ["Si", 0.7, 0.4, 0.2188], ["Si", 0.8, 0.1, 0.2188], ["Si", 0.9, 0.8, 0.2188], ["Si", 1.0, 0.5, 0.2188], ["C", 0.15, 0.05, 0.1823], ["C", 0.45, 0.15, 0.1823], ["C", 0.35, 0.45, 0.1823], ["C", 0.65, 0.55, 0.1823], ["C", 0.55, 0.85, 0.1823], ["C", 0.85, 0.95, 0.1823], ["C", 0.75, 0.25, 0.1823], ["C", 0.05, 0.35, 0.1823], ["C", 0.95, 0.65, 0.1823], ["C", 0.25, 0.75, 0.1823], ["Si", 0.0, 0.0, 0.1458], ["Si", 0.3, 0.1, 0.1458], ["Si", 0.2, 0.4, 0.1458], ["Si", 0.5, 0.5, 0.1458], ["Si", 0.4, 0.8, 0.1458], ["Si", 0.7, 0.9, 0.1458], ["Si", 0.6, 0.2, 0.1458], ["Si", 0.9, 0.3, 0.1458], ["Si", 0.8, 0.6, 0.1458], ["Si", 0.1, 0.7, 0.1458], ["C", 0.25, 0.25, 0.1094], ["C", 0.35, 0.95, 0.1094], ["C", 0.45, 0.65, 0.1094], ["C", 0.55, 0.35, 0.1094], ["C", 0.65, 0.05, 0.1094], ["C", 0.75, 0.75, 0.1094], ["C", 0.85, 0.45, 0.1094], ["C", 0.95, 0.15, 0.1094], ["C", 0.05, 0.85, 0.1094], ["C", 0.15, 0.55, 0.1094], ["Si", 0.0998, 0.1977, 0.0726], ["Si", 0.2027, 0.9009, 0.0714], ["Si", 0.2998, 0.6021, 0.0745], ["Si", 0.4003, 0.3027, 0.0748], ["Si", 0.5003, 0.0011, 0.0698], ["Si", 0.5992, 0.7029, 0.0719], ["Si", 0.7001, 0.3981, 0.0752], ["Si", 0.7994, 0.0964, 0.0702], ["Si", 0.9, 0.8013, 0.0711], ["Si", 0.0005, 0.4978, 0.0754], ["C", 0.156, 0.0528, 0.0324], ["C", 0.4537, 0.1614, 0.0375], ["C", 0.348, 0.4531, 0.0396], ["C", 0.651, 0.5462, 0.0398], ["C", 0.5473, 0.8498, 0.0286], ["C", 0.8513, 0.949, 0.0282], ["C", 0.7487, 0.2533, 0.0379], ["C", 0.0477, 0.3509, 0.0383], ["C", 0.9527, 0.6425, 0.0392], ["C", 0.2509, 0.7459, 0.0366], ["Si", 0.0198, 0.9902, 0.9916], ["Si", 0.3041, 0.1383, 0.0005], ["Si", 0.1959, 0.4117, 0.0051], ["Si", 0.5011, 0.4973, 0.0053], ["Si", 0.3935, 0.7719, 0.9942], ["Si", 0.7049, 0.8735, 0.9892], ["Si", 0.5987, 0.221, 0.9998], ["Si", 0.8959, 0.3045, 0.0035], ["Si", 0.8051, 0.5816, 0.0066], ["Si", 0.1, 0.6913, 0.0031], ["O", 0.1536, 0.128, 0.5662], ["Y", 0.8785, 0.2848, 0.8192], ["O", 0.572, 0.8503, 0.4613], ["Y", 0.8281, 0.8046, 0.5442], ["O", 0.1974, 0.0467, 0.6891], ["Al", 0.6843, 0.488, 0.5275], ["O", 0.301, 0.5056, 0.7545], ["O", 0.08, 0.3464, 0.7113], ["O", 0.0095, 0.2958, 0.885], ["O", 0.4592, 0.6274, 0.9754], ["O", 0.0623, 0.8364, 0.5459], ["O", 0.88, 0.5983, 0.639], ["Y", 0.3498, 0.3891, 0.6854], ["O", 0.4572, 0.4329, 0.826], ["O", 0.5811, 0.1169, 0.4848], ["O", 0.2412, 0.6496, 0.8341], ["Y", 0.3285, 0.9014, 0.8155], ["Y", 0.6039, 0.0661, 0.892], ["O", 0.9302, 0.0932, 0.7851], ["O", 0.9966, 0.1761, 0.6337], ["O", 0.1474, 0.5478, 0.9742], ["O", 0.9989, 0.6887, 0.776], ["O", 0.042, 0.8232, 0.9758], ["O", 0.8517, 0.4467, 0.9763], ["O", 0.5897, 0.7601, 0.6551], ["Y", 0.4783, 0.7148, 0.7131], ["O", 0.5106, 0.9543, 0.7238], ["O", 0.3701, 0.0044, 0.877], ["Al", 0.0691, 0.7159, 0.8304], ["O", 0.9934, 0.6301, 0.8757], ["O", 0.6836, 0.2439, 0.7414], ["O", 0.5677, 0.1101, 0.6416], ["O", 0.7641, 0.3697, 0.565], ["O", 0.6222, 0.8971, 0.5524], ["Al", 0.2184, 0.7878, 0.523], ["O", 0.3147, 0.449, 0.4619], ["O", 0.3745, 0.0666, 0.9591], ["O", 0.6825, 0.8938, 0.9343], ["Y", 0.5007, 0.214, 0.7893], ["O", 0.2678, 0.8239, 0.7429], ["Al", 0.2908, 0.2099, 0.5372], ["Y", 0.7749, 0.154, 0.6139], ["O", 0.5709, 0.9951, 0.8157], ["O", 0.6761, 0.6117, 0.5739], ["O", 0.863, 0.0677, 0.8752], ["O", 0.2401, 0.28, 0.975], ["Y", 0.9984, 0.1161, 0.7098], ["O", 0.1085, 0.6006, 0.7048], ["Al", 0.1035, 0.7661, 0.7274], ["Y", 0.4797, 0.7463, 0.5941], ["Al", 0.3362, 0.0351, 0.7246], ["O", 0.9998, 0.8707, 0.6956], ["O", 0.3146, 0.8147, 0.9489], ["Y", 0.7864, 0.7112, 0.8976], ["O", 0.3108, 0.0903, 0.7814], ["O", 0.4375, 0.1242, 0.5594], ["O", 0.544, 0.4664, 0.4934], ["Al", 0.2511, 0.5181, 0.5921], ["O", 0.6519, 0.1318, 0.9593], ["O", 0.3271, 0.1744, 0.4822], ["O", 0.1227, 0.036, 0.4621], ["O", 0.4904, 0.725, 0.7961], ["Al", 0.6064, 0.1037, 0.7006], ["O", 0.3748, 0.5566, 0.6341], ["O", 0.7734, 0.2647, 0.4628], ["O", 0.7919, 0.832, 0.8303], ["O", 0.0837, 0.8926, 0.8354], ["Al", 0.6415, 0.8417, 0.7937], ["O", 0.8643, 0.9246, 0.6045], ["Al", 0.4063, 0.0918, 0.6169], ["O", 0.6594, 0.2683, 0.8498], ["O", 0.5431, 0.3642, 0.9763], ["Al", 0.7621, 0.4899, 0.6112], ["Al", 0.1399, 0.2687, 0.6069], ["O", 0.44, 0.1992, 0.716], ["Al", 0.5092, 0.0011, 0.5215], ["O", 0.3717, 0.8814, 0.5036], ["Al", 0.9756, 0.1456, 0.9132], ["Al", 0.3796, 0.5771, 0.8022], ["Y", 0.1036, 0.9615, 0.6127], ["Al", 0.8258, 0.6141, 0.7672], ["O", 0.7672, 0.7117, 0.9752], ["O", 0.977, 0.6595, 0.461], ["O", 0.7807, 0.0516, 0.6855], ["Y", 0.1383, 0.4661, 0.8751], ["O", 0.0975, 0.0266, 0.9357], ["O", 0.7625, 0.6051, 0.4902], ["O", 0.1092, 0.4454, 0.6261], ["O", 0.7605, 0.4986, 0.8083], ["O", 0.8488, 0.9417, 0.4638], ["O", 0.9368, 0.1725, 0.9712], ["Al", 0.6268, 0.4505, 0.8477], ["Al", 0.1213, 0.473, 0.7521], ["O", 0.0477, 0.35, 0.461], ["O", 0.7174, 0.7508, 0.7469], ["Al", 0.9194, 0.9698, 0.8279], ["O", 0.2833, 0.6626, 0.5585], ["O", 0.3032, 0.234, 0.6336], ["Y", 0.7977, 0.8231, 0.6685], ["O", 0.2436, 0.3693, 0.5593], ["O", 0.067, 0.4217, 0.8063], ["O", 0.3364, 0.9219, 0.613], ["O", 0.7385, 0.3598, 0.6528], ["Al", 0.274, 0.9693, 0.9242], ["O", 0.6427, 0.5652, 0.8903], ["Al", 0.9964, 0.4938, 0.6732], ["O", 0.2322, 0.7386, 0.4635], ["O", 0.5475, 0.4936, 0.7128], ["O", 0.8527, 0.4967, 0.7226], ["Al", 0.6997, 0.3995, 0.7095]]}, "definitions": "The barrier for holes is the channel's valence edge less the insulator's, and that for electrons is the insulator's conduction edge less the channel's. By our own rule, the glass's valence edge passes over one filled level for every 20 anions, which in oxides usually puts it 0.2 to 0.7 eV under the highest, and with nitrogen can put it further. Its conduction edge passes over up to as many empty levels that are spread over fewer than ten atoms.", "run_times": ["r²SCAN and HSE06 on the channel's crystal in our DFT code (8 atoms): 9 s on 16 vCPUs (AMD EPYC).", "melt, quench and vibrations of the glass with PET-MAD, 6 runs (110 atoms): 780 to 2,327 s each on 4 vCPUs (AMD EPYC, Intel Xeon).", "r²SCAN relaxation of the glass in our DFT code, 6 runs (110 atoms): 88 to 298 s each on 16 vCPUs (AMD EPYC, Intel Xeon).", "levels of the glass in our DFT code, once with HSE06 and twice with dielectric-dependent PBE0, 6 runs (110 atoms): 151 to 569 s each on 16 vCPUs (AMD EPYC).", "melt and quench of the insulator on the channel with PET-MAD, 10 runs (240 atoms): 718 to 1,574 s each on 16 vCPUs (AMD EPYC, Intel Xeon).", "r²SCAN relaxation of the stack in our DFT code, 10 runs (240 atoms): 72 to 208 s each on 16 vCPUs (AMD EPYC, Intel Xeon)."]}